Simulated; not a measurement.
{"formula": "EuMn2O5", "space_group": "Pbam", "property": "optical response and colour of a metal", "method": {"name": "r²SCAN+U (U = 1.7 eV on Mn)", "program": "dft", "known_error": "In our tests on 21 metals, its reflectance near 633 nm missed the measured one by 4 percentage points in the median, but by 19 to 28 in copper, TiN and AuAl₂, and in an earlier test by 38 in VN."}, "notes": ["The spectrum is that of independent particles, without local fields or spin–orbit coupling. The free electrons' damping isn't calculated, but taken as 0.1 eV. The transitions between bands are smeared by 0.1 eV, and their lifetimes, which would smooth peaks and dips, are left out.", "A reflectance is a flat surface's at normal incidence, and the colour is that of its mirror reflection in daylight. They and ε are means over polarisations. The film is free-standing and has that mean ε, and the sunlight is AM1.5G. The sphere is far smaller than the wavelength, and a value for a range is a mean over photon energy.", "These are the figures of the magnetic order that is given, and can change much with that order. The plasma energy and colour can be far off if the moments are false. r²SCAN+U misplaces the f levels of Eu, so the transitions from or to them are unreliable.", "The lowest plasmon is taken as the first energy at which ε₁ rises through zero with an ε₂ under 2, or under 5 if that zero is sharp.", "The remaining notes are on the crystal's structure and ground state.", "r²SCAN can make the volume of a compound of divalent Eu 5% too small. It also binds trivalent Eu too weakly, by about 0.6 eV for each Eu atom beyond its usual error, in our test against measurement.", "r²SCAN+U can choose the wrong magnetic order, or give one to a crystal that really has none."], "caution": "The crystal's structure or ground state is in some doubt; see the notes after the results.", "structure": {"cell": {"a": 7.41, "b": 8.551, "c": 5.735}, "sites": [["Eu", "4g", 0.141, 0.3301, 0], ["Mn", "4e", 0, 0, 0.2559], ["Mn", "4h", 0.0906, 0.65, 0.5], ["O", "4f", 0, 0.5, 0.2774], ["O", "4g", 0.1582, 0.0541, 0], ["O", "4h", 0.1512, 0.0671, 0.5], ["O", "8i", 0.1036, 0.7946, 0.2485]], "relaxed_in": "r²SCAN+U (U = 1.7 eV on Mn)", "starting_structure": "a measured one from the Crystallography Open Database"}, "values": {"unscreened_plasma_energy_of_free_electrons_eV": 0.23, "polarisation_of_plasmon_and_onset": "along c", "lowest_plasmon_eV": null, "interband_onset_eV": null, "reflectance_percent": {"450 nm": 24, "550 nm": 24, "633 nm": 23, "650 nm": 23}, "permittivity_at_633_nm": {"ε1": 7.8, "ε2": 1.7}, "interband_ε2": {"0.5 eV": 2.4, "0.75 eV": 2.2, "1 eV": 1.7, "1.25 eV": 1.1, "1.5 eV": 0.89, "2 eV": 1.9, "3 eV": 4.2, "5 eV": 5.0}, "colour_CIELAB": {"L*": 56, "a*": 0, "b*": 0, "C*": 0}, "sunlight_absorbed_by_an_opaque_piece_percent": 79, "daylight_through_a_10_nm_film_percent": 69, "width_of_hyperbolic_range_eV": 0.0, "absorption_of_a_small_sphere_in_water_um2_per_um3": {"400 to 700 nm": 6.7, "700 to 1350 nm": 1.6}, "mean_interband_ε2_from_800_to_2500_nm": 1.7}, "ground_state": {"method": "r²SCAN+U", "program": "dft", "energy_above_hull_meV_per_atom": 0, "magnetic_order": "ferromagnetic", "kind_of_order_is_decided_in_this_method": false}, "notes_on_the_results": {"notes": ["The free electrons' plasma energy is 0.23 eV (0.2 along a, 0.2 along b and 0.3 along c). The plasmon is given for light polarised along c, where the crystal conducts best. That polarisation's ε₁ first rises through zero at 8.45 eV, but with an ε₂ of 3.3 that is too damped to count as a plasmon. With such a loss a zero counts only if its width is under a fifth of its energy, and this one's width is 5.83 eV. That polarisation has no plasmon up to 24 eV.", "Up to 8 eV, the mean ε₂ of the transitions between bands has local peaks of 4.2 at 3.0 eV and 5.6 at 4.8 eV. For light polarised along c, the ε₂ of the transitions between bands is already over 1 at 0.3 eV, the lowest energy that is looked at, so no onset is given.", "At 633 nm, depending on the polarisation, it reflects 23% along a, 22% along b and 25% along c, a contrast of 2 points by the unrounded values.", "The absorption of a small sphere of it in water has no strong, clear peak between 0.5 and 5 eV, but rises to 35 μm² per μm³ by 5 eV. The sphere's plasmon needs ε₁ near −3.5 and a small ε₂.", "The remaining notes are on the crystal's structure and ground state.", "Its Eu has a moment of about 6 μB, which marks it as trivalent, or nearly so. The real trivalent ion has no moment in its ground state, since its orbital moment, which is left out here, cancels its spin. r²SCAN+U also puts its one empty majority-spin 4f level at or just above the Fermi level, which closes any real gap or makes it far too narrow.", "The magnetic order is undecided, since the lowest states are too close to rank with confidence.", "The gap depends on the order: in r²SCAN+U and on the same k-points, another state, with opposed spins and no net moment, has a gap of 0.27 eV.", "The ground state's Fermi level lies about 0.2 eV below a gap of about 1.2 eV, with 4 holes between them for every 32 atoms. r²SCAN puts europium's filled 4f states too high, which often closes a gap, and then makes its magnetic order unreliable. In that functional the crystal's electrons nearly fill whole bands, so the real one may well be a semiconductor."]}, "run_times": {"this_property": ["r²SCAN+U single point with independent-particle optics (32 atoms, 240 k-points, 120-point k-mesh for the optics, 386 bands, k·p interpolation between the k-points, spin-polarised): 5.0 min on 16 vCPUs (AMD EPYC)."]}}